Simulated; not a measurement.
{"formula": "CoNiRh14", "space_group": "Amm2", "property": "Bader charges", "method": {"name": "r²SCAN, with Bader's analysis of the density", "program": "our DFT code", "known_error": "In our tests on over 100 crystals, our DFT code's and VASP's mean charges of an element differed by 0.01 e in the median, and by about 0.3 e at most, in perchlorates, where our DFT code's match a calculation with all the electrons."}, "notes": ["Sites are numbered by element in the order of the structure's list, and are given only where an element's atoms differ by 0.05 e or more.", "A Bader charge is not an oxidation state: in a salt it's usually smaller, and in an alloy it also counts how the atoms share the space.", "Our own script averages the atoms' charges, and gives any maximum of the density on a bond between two like atoms of a non-metal or metalloid to those atoms.", "Electrons between the atoms, as in an electride, count as an atom's unless the density has a maximum there.", "The remaining notes are on the crystal's structure and ground state.", "r²SCAN puts the magnetic metals Cr, Fe and Co too low in energy beside many of their compounds, so one that has been made can seem unstable, most of all where that element is among its competing phases.", "r²SCAN can give a metal moments that are too large, or that the real one lacks, and can choose the wrong order."], "structure": {"cell": {"a": 8.698, "b": 5.358, "c": 9.254}, "sites": [["Co", "2a", 0, 0, 0], ["Ni", "2a", 0, 0, 0.4991], ["Rh", "2b", 0.5, 0, 0.1663], ["Rh", "2b", 0.5, 0, 0.6662], ["Rh", "4c", 0.2462, 0, 0.8343], ["Rh", "4c", 0.2471, 0, 0.3336], ["Rh", "4d", 0, 0.2501, 0.751], ["Rh", "4e", 0.5, 0.2496, 0.917], ["Rh", "8f", 0.2435, 0.25, 0.082]], "relaxed_in": "r²SCAN", "starting_structure": "a calculated one from the Alexandria database"}, "values": {"mean_charges_e": {"Co": 0.48, "Ni": 0.21, "Rh": -0.05}, "charges_of_unlike_sites_e": {"Rh1": -0.01, "Rh2": -0.01, "Rh3": -0.05, "Rh4": -0.02, "Rh5": -0.11, "Rh6": -0.03, "Rh7": -0.06}, "mean_basin_volumes_Å3": {"Co": 10.3, "Ni": 10.7, "Rh": 13.9}}, "ground_state": {"method": "r²SCAN", "program": "our DFT code", "energy_above_hull_meV_per_atom": 37, "magnetic_order": "antiferromagnetic"}, "run_times": {"this_property": ["Our DFT code, r²SCAN single point with Bader charges (32 atoms, 432 k-points, spin-polarised): 25 min on 16 vCPUs (Intel Xeon)."]}}